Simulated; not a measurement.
{"formula": "CuFeV4O12", "space_group": "C2", "property": "spontaneous polarisation and its reversal", "method": {"name": "r²SCAN+U (U = 2.5 eV on Fe and 1 eV on V), by the Berry phase along a path from a relaxed non-polar structure, at 0 K", "program": "The DFT code, with our own scripts for that structure, the path, the branch and the barrier", "known_error": "No measurement tests this route's polarisation, but those of 22 ferroelectric phases were typically 28% from the measured ones in our tests."}, "notes": ["The polarisation by this route is the change from the reference, a non-polar structure halfway to the reversed crystal, on the one branch that the Berry phase follows over 11 points of a path from there to the crystal, which are interpolated and not relaxed. It is the charge that this route carries, and one that moves other atoms, or turns whole molecules, can give another size or the opposite sign.", "The shifts of the crystal's sites run from the reference to the crystal, and are measured from the mean of the O atoms.", "The reference is the top of the path. Another route could be easier.", "Of six far references that were found, DFT was given only the two that a learned potential, PET-OMat, chose after relaxing each itself. No value here is the potential's.", "References were sought only in the cell of the crystal's magnetic order. An antipolar order that needs a larger cell wasn't tried, and could lie far lower, even below the crystal.", "The search can miss a real ferroelectric, as in our tests it did NaNO₂, which reverses by turning its groups.", "The remaining notes are on the crystal's structure and ground state.", "r²SCAN binds monovalent Cu in oxides too weakly against divalent Cu and the metal, by about 0.1 eV for each Cu atom in our test against measurement. So it makes Cu₂O unstable against CuO and Cu, though the real one is stable.", "In our tests on oxides, the gap in r²SCAN with a U missed measured ones by 0.5 eV on average, and was about as often too wide as too narrow.", "r²SCAN+U can choose the wrong magnetic order, or give one to a crystal that really has none."], "caution": "Some of these results are doubtful; see the notes after them.", "structure": {"cell": {"a": 9.907, "b": 8.884, "c": 5.794, "beta": 110.34}, "sites": [["Cu", "2a", 0, -0.0023, 0], ["Fe", "2b", 0, 0.8227, 0.5], ["V", "4c", 0.2002, 0.4965, 0.4894], ["V", "4c", 0.2062, 0.314, -0.0001], ["O", "4c", 0.1108, 0.8293, 0.8697], ["O", "4c", 0.1191, 0.9877, 0.4141], ["O", "4c", 0.1337, 0.4124, 0.1982], ["O", "4c", 0.141, 0.6744, 0.4713], ["O", "4c", 0.1451, 0.3928, 0.6984], ["O", "4c", 0.1541, 0.1384, 0.9838]], "relaxed_in": "r²SCAN+U (U = 2.5 eV on Fe and 1 eV on V)", "starting_structure": "a calculated one from the Materials Project"}, "values": {"spontaneous_polarisation_μC_per_cm2": null, "switching_barrier_upper_bound_meV_per_atom": 78.3, "polar_well_depth_upper_bound_meV_per_atom": null, "ideal_switching_field_upper_bound_MV_per_cm": null, "polarisation_by_this_route_μC_per_cm2": 18.7, "its_components_along_the_axes_μC_per_cm2": {"b": -18.7}, "quanta_between_branches_μC_per_cm2": {"b": 59.5}, "shifts_along_the_polarisation_Å": {"Cu": -0.82, "Fe": 0.74, "V1": 0.05, "V2": -0.04, "O1": -0.13, "O2": 0.08, "O3": -0.06, "O4": 0.01, "O5": 0.12, "O6": -0.02}, "reference_band_gap_eV": 0.63, "reference_energy_above_the_crystal_meV_per_atom": null, "reference_structure": {"space_group": "I222", "cell": {"a": 5.726, "b": 8.737, "c": 9.997}, "sites": [["Cu", "2a", 0, 0, 0], ["Fe", "2b", 0.5, 0, 0], ["V", "8k", 0.2463, 0.4038, 0.2126], ["O", "4i", 0, 0, 0.3414], ["O", "4j", 0, 0.5, 0.1475], ["O", "8k", 0.2331, 0.409, 0.3875], ["O", "8k", 0.246, 0.2699, 0.6601]]}}, "ground_state": {"method": "r²SCAN+U", "program": "dft", "energy_above_hull_meV_per_atom": 19, "magnetic_order": "antiferromagnetic", "kind_of_order_is_decided_in_this_method": false}, "notes_on_the_results": {"notes": ["The polarisation is given as this route's and not as the crystal's, since only long routes were found, and those can differ widely in the charge that they carry.", "Relaxed with its symmetry held, the reference came out 78.3 meV per atom above the crystal. It is given with its own axes, origin and order of sites.", "The ideal field, which is too unsure to be given as a value, came out as 78.7 MV/cm, from the path's steepest slope of the energy against the polarisation, with the whole crystal turning over at once. Real crystals switch at far lower fields, by moving the walls between domains, if they don't break down first.", "The path has a gap at every point that was calculated.", "Another reference, in space group P-1, lies 38.5 meV per atom above the crystal, so the polar well is at most that deep. It gives no polarisation, since its moments aren't the crystal's.", "The search found only far references, which take a large shear, or a shift of over 1.2 Å for some atom or 0.56 Å as a root mean square. A real crystal may well not switch by so long a route.", "With a U this crystal's electrons have several states, which weren't searched again in the reference. That could therefore lie lower, so its energy, the well's depth and the field aren't given as values. Where a reference slides back into the crystal, it is relaxed again from a symmetric filling of the orbitals, which can leave it tens of meV per atom too high.", "The remaining notes are on the crystal's structure and ground state.", "The magnetic order is undecided, since the lowest states are too close to rank with confidence.", "The gap depends on the order: in r²SCAN+U and on the same k-points, another state, with a net moment of 5.0 μB per formula unit, has a gap that is 0.17 eV narrower."]}, "run_times": {"this_property": ["The learned potential PET-OMat, screening of polarisation-switching paths (36 atoms, 6 paths): 86 s on 4 vCPUs (AMD EPYC).", "r²SCAN+U relaxation, 4 runs (36 atoms, spin-polarised): from 73 s (90 k-points, 2 steps) to 4.8 min (40 k-points, 18 steps) on 16 vCPUs, summing to 10 min.", "r²SCAN+U single point (36 atoms, 96 k-points, spin-polarised): 2.6 min on 16 vCPUs (Intel Xeon).", "r²SCAN+U single point with band energies, 4 runs (36 atoms, spin-polarised): from 98 s (90 k-points, bands at 35 k-points) to 6.3 min (96 k-points, bands at 185 k-points) on 16 vCPUs (Intel Xeon), summing to 14 min.", "r²SCAN+U single point with Berry-phase polarisation, 11 runs (36 atoms, 45 k-points, spin-polarised): 22 s to 1.7 min each on 16 vCPUs, summing to 11 min.", "Together these used 10 vCPU-hours."]}}